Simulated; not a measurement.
{"property": "XPS core-level shifts at a defect", "host": "orthorhombic Si₂N₂O", "formula": "Si2N2O", "space_group": "Cmc2_1", "defect": "Al on a site of Si next to P on a site of Si", "symbol": "Al_Si–P_Si(0)", "charge": 0, "series": ["Core-level shifts of Al in orthorhombic Si₂N₂O", "Core-level shifts of P in orthorhombic Si₂N₂O", "Core-level shifts of the host's atoms around a guest on a site of Si next to P on a site of Si in orthorhombic Si₂N₂O"], "method": "Every value is calculated by DFT, and not measured, in the plane-wave PAW program VASP 6.6.1. The cell has 160 sites, on a lattice from r²SCAN in our DFT code, with one mean-value k-point, a cutoff of 410 eV and the PAW files Al_GW, N, O, P_GW and Si_GW. The start is the lowest state of this charge in an earlier search of many sites, shapes and spins, in r²SCAN and HSE06. Its relaxation is in the meta-GGA r²SCAN, as a closed shell. That state's bonds, charges and core levels are used to choose at most three atoms, within 5.5 Å of the defect. On that structure, r²SCAN, the screened hybrid HSE06 and the GGA PBEsol give each one's binding energy as the difference of two total energies (ΔSCF), without and with a whole core hole. Its electron leaves the cell, the valence electrons relax, and the atoms and the other core electrons are held. The hole has no spin, and there is no spin–orbit coupling. Such an energy holds a constant of the PAW file, so only its shift is given, from a reference in the same supercell. Our own code aligns each cell with the perfect one by its far atoms' core levels, and takes out the potential of a charged defect's images, as Kumagai and Oba's point charges (Phys. Rev. B 89, 195205) in the crystal's calculated static permittivity. Bader charges are from critic2, with the smooth valence density summed in the whole density's basins, so they can differ from all-electron ones. The warm-ups start from neutral atoms' density, which in a charged cell draws a harmless warning from VASP's mixer (BRMIX).", "definitions": "A positive shift is to a higher binding energy. It's that between two peaks of one sample, with one Fermi level, in the limit of few defects. A defect that moves the Fermi level also moves all the peaks together, which isn't counted. A charged defect's own potential is counted, with no screening by free carriers or by a nearby defect of the other sign. The initial-state part is from the Kohn–Sham core level in the ground state, and the screening part is the rest, which is negative where the electrons screen the hole better than at the reference. The final state is the one that an SCF with a closed shell reached, and there are no satellites, widths or intensities. Few atoms lie beside a dilute defect, so a shift doesn't show that its peak could be seen. A small v is a vacancy.", "lab_check": "This method missed its lab check, whose mark was a mean miss of 25%. On 36 shifts of a host's atom with one or two known bonds changed, r²SCAN's mean miss was 0.63 eV, or 56% of the measured shifts' mean size (59% in HSE06 and 52% in PBEsol). Of the 34 that were measured at 0.3 eV or more, it gave 33 the right sign and 1 almost no shift, but it gave the smaller shift of Si–H in silicon the wrong sign. All are lines of O, C, Si, Ge or As, so no metal's line was checked, and none was measured at a lone defect in a bulk crystal. They are of the same bond at a surface, at an interface or in a film, where its strain, screening and charge differ. Our shift was too large in 13 of the 14 where our defect was charged (mostly O–H), and too small in 15 of the 22 where it was neutral. On 6 shifts between two forms of a guest, mostly in heavily doped or implanted samples, r²SCAN's mean miss was 2.55 eV (89%), with every sign right. Most of that miss is from two shifts in SiO₂ between forms of opposite charge, which it made about 2.5 times too large.", "known_error": "In our tests in r²SCAN, a cell about twice as large moved 35 shifts at 16 charged defects by a mean 0.02 eV (1.5% of their mean size) and at most 0.08, and 12 shifts at 6 neutral ones by a mean 0.04 eV (6%) and at most 0.15, at a deep defect in silicon. A cutoff of 600 eV with harder PAW files for the light elements moved 20 shifts by a mean 0.01 eV (0.7%). Like atoms' core levels in the perfect cells differ by up to 0.04 eV, and mostly by under 0.01, so a shift of under 0.1 eV means little. Searching 61 defects again, with three times the random moves, found a lower state at 7 of their 183 stable charges (4%).", "notes": ["In our tests on a few gas molecules, the frozen core of this PAW file for Al put two Al 2p shifts a mean 0.15 eV (12%) off all-electron ΔSCF's in PySCF.", "In our tests on a few gas molecules, the frozen core of this PAW file for P made P 2p shifts about 8% larger than all-electron ΔSCF's in PySCF."], "lines": [{"line": "Al 2p", "atom": "Al1", "which": "the defect's own Al", "neighbours_in_r²SCAN": "1 O at 1.77 Å and 3 N at 1.81 to 1.82 Å", "Bader_charge_in_r²SCAN_e": 2.45, "against": "the line of Al_Si(-1) in the same crystal", "shift_eV": {"r²SCAN": 1.01, "HSE06": 1.02, "PBEsol": 0.99}, "agreement_between_methods": "The three methods agree on the sign. They span 0.03 eV, or 3% of their mean size.", "parts_in_r²SCAN_eV": {"initial_state": 1.02, "screening": -0.01}, "alignment_and_images_included_in_r²SCAN_eV": 0.54, "reference_sites_in_r²SCAN": [{"neighbours": "1 O at 1.72 Å and 3 N at 1.83 to 1.84 Å", "Bader_charge_e": 2.44}]}, {"line": "P 2p", "atom": "P2", "which": "the defect's own P", "neighbours_in_r²SCAN": "1 O at 1.52 Å and 3 N at 1.65 Å", "Bader_charge_in_r²SCAN_e": 3.56, "against": "the line of P_Si(+1) in the same crystal", "shift_eV": {"r²SCAN": -0.91, "HSE06": -0.92, "PBEsol": -0.88}, "agreement_between_methods": "The three methods agree on the sign. They span 0.04 eV, or 4% of their mean size.", "parts_in_r²SCAN_eV": {"initial_state": -0.96, "screening": 0.05}, "alignment_and_images_included_in_r²SCAN_eV": -0.55, "reference_sites_in_r²SCAN": [{"neighbours": "1 O at 1.56 Å and 3 N at 1.64 to 1.65 Å", "Bader_charge_e": 3.56}]}, {"line": "O 1s", "atom": "O3", "which": "the O whose bonds the defect changes most, or one of several such, which is on or near a site of its own, 1.5 Å from the nearest part of the defect", "neighbours_in_r²SCAN": "1 P at 1.52 Å and 1 Al at 1.77 Å", "Bader_charge_in_r²SCAN_e": -1.58, "against": "the line of O in the perfect crystal", "shift_eV": {"r²SCAN": 0.37, "HSE06": 0.38, "PBEsol": 0.35}, "agreement_between_methods": "The three methods agree on the sign. They span 0.03 eV, or 8% of their mean size.", "parts_in_r²SCAN_eV": {"initial_state": 0.38, "screening": -0.01}, "alignment_and_images_included_in_r²SCAN_eV": -0.01, "reference_sites_in_r²SCAN": [{"neighbours": "2 Si at 1.63 Å", "Bader_charge_e": -1.64}]}], "structure_in_r²SCAN": {"shape": "One Al lies on a 4-fold site of Si, with 1 O at 1.77 Å and 3 N at 1.81 to 1.82 Å. One P lies on a 4-fold site of Si, with 1 O at 1.52 Å and 3 N at 1.65 Å. Those two atoms are 3.18 Å apart.", "largest_force_eV_per_Å": 0.02, "triplet_above_the_closed_shell_at_this_structure_and_k_point_eV": 6.0, "nearest_and_most_shifted_atoms": {"columns": "atom, x, y and z (Å from the defect's middle), Bader charge (e), and initial-state shift (eV; Al 2p, N 1s, O 1s, P 2p and Si 2p) from its own site in the perfect crystal, or for one of the defect's own atoms from its reference", "rows": ["Al1 -1.588 0.012 -0.013 +2.45 +1.02", "P2 1.588 -0.012 0.013 +3.56 -0.96", "O3 0.133 0.347 0.259 -1.58 +0.38", "N4 1.936 -0.167 -1.591 -2.24 +1.07", "N5 2.503 1.170 0.718 -2.24 +1.02", "N6 1.914 -1.463 0.738 -2.24 +1.07", "N7 -1.971 -0.138 -1.779 -2.31 -0.99", "N8 -2.582 1.299 0.792 -2.31 -0.95", "N9 -1.966 -1.593 0.768 -2.31 -0.96", "Si10 1.498 -1.651 2.443 +3.13 +0.33", "Si11 2.836 1.071 2.441 +3.13 +0.38", "Si12 1.503 -1.681 -2.412 +3.13 +0.33", "Si13 -1.641 -1.651 -2.446 +3.13 -0.34", "Si14 2.836 1.099 -2.424 +3.13 +0.39", "Si15 -1.649 -1.674 2.415 +3.12 -0.34", "Si16 -2.922 1.084 -2.441 +3.13 -0.42", "Si17 -2.934 1.105 2.426 +3.13 -0.40"]}, "references": {"Al_Si(-1)": "One Al lies on a 4-fold site of Si, with 1 O at 1.72 Å and 3 N at 1.83 to 1.84 Å.", "P_Si(+1)": "One P lies on a 4-fold site of Si, with 1 O at 1.56 Å and 3 N at 1.64 to 1.65 Å."}, "primitive_cell_Å": ["0.0000 0.0000 4.8559", "4.4423 2.7505 0.0000", "-4.4423 2.7505 0.0000"], "supercell_matrix": [[-2, 2, 1], [-2, -2, -1], [0, -2, 1]], "nearest_image_Å": 13.5}, "run_times": ["r²SCAN relaxation in VASP, with core levels and a triplet's single point, 3 runs (160 atoms): 698 to 1,009 s each on 16 vCPUs (AMD EPYC).", "r²SCAN relaxation of the perfect cell in VASP, with core levels (160 atoms): 292 s on 16 vCPUs (AMD EPYC).", "r²SCAN single point in VASP, and its Bader charges in critic2, 4 runs (160 atoms): 215 to 393 s each on 16 vCPUs (AMD EPYC).", "r²SCAN single points without a core hole and with each, in VASP, from a semilocal warm-up, 5 runs (160 atoms): 330 to 745 s each on 16 vCPUs (AMD EPYC).", "HSE06 single point without a core hole, in VASP, from a semilocal warm-up, 4 runs (160 atoms): 544 to 1,002 s each on 16 vCPUs (AMD EPYC, Intel Xeon).", "HSE06 single point with a core hole, in VASP, from a semilocal warm-up, 7 runs (160 atoms): 562 to 1,110 s each on 16 vCPUs (AMD EPYC, Intel Xeon).", "PBEsol single points without a core hole and with each, in VASP, from a semilocal warm-up, 5 runs (160 atoms): 149 to 501 s each on 16 vCPUs (AMD EPYC, Intel Xeon).", "PBEsol single point without a core hole, in VASP, from a semilocal warm-up (160 atoms): 70 s on 16 vCPUs (AMD EPYC)."]}